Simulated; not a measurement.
{"formula": "In2ZrBr6", "space_group": "P2_1/c", "property": "Bader charges", "method": {"name": "r²SCAN+rVV10, with Bader's analysis of the density", "program": "our DFT code", "known_error": "In our tests on over 100 crystals, our DFT code's and VASP's mean charges of an element differed by 0.01 e in the median, and by about 0.3 e at most, in perchlorates, where our DFT code's match a calculation with all the electrons."}, "notes": ["A Bader charge is not an oxidation state: in a salt it's usually smaller, and in an alloy it also counts how the atoms share the space.", "Our own script averages the atoms' charges, and gives any maximum of the density on a bond between two like atoms of a non-metal or metalloid to those atoms.", "The remaining notes are on the crystal's structure and ground state.", "The gap of a halide in r²SCAN+rVV10 is typically 25 to 35% too narrow, by our tests."], "values": {"mean_charges_e": {"In": 0.78, "Zr": 2.25, "Br": -0.64}, "mean_basin_volumes_Å3": {"In": 30.0, "Zr": 12.6, "Br": 35.7}}, "structure": {"cell": {"a": 7.332, "b": 7.541, "c": 12.64, "beta": 124.78}, "sites": [["In", "4e", 0.2726, 0.07, 0.7592], ["Zr", "2a", 0, 0, 0], ["Br", "4e", 0.1755, 0.0072, 0.2485], ["Br", "4e", 0.2318, 0.7136, 0.0342], ["Br", "4e", 0.3262, 0.2, 0.0364]], "relaxed_in": "r²SCAN+rVV10", "starting_structure": "a calculated one from the Open Quantum Materials Database"}, "ground_state": {"method": "r²SCAN+rVV10", "program": "our DFT code", "energy_above_hull_meV_per_atom": 0, "magnetic_order": "none"}, "run_times": {"this_property": ["Our DFT code, r²SCAN+rVV10 single point with Bader charges (18 atoms, 72 k-points): 14 s on 16 vCPUs (Intel Xeon)."]}}